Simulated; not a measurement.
{"formula": "Al5O7(OH)", "space_group": "P6_3mc", "property": "band gap", "method": {"name": "HSE06, without phonons or spin–orbit coupling, but for the values that name the coupling", "program": "dft"}, "caution": "The crystal's structure or ground state is in some doubt; see the notes after the results.", "structure": {"cell": {"a": 5.577, "c": 8.763}, "sites": [["Al", "2b", "1/3", "2/3", 0], ["Al", "2b", "1/3", "2/3", 0.3893], ["Al", "6c", 0.1657, 0.8343, 0.6823], ["O", "2a", 0, 0, 0.0632], ["O", "2b", "1/3", "2/3", 0.7932], ["O", "6c", 0.1659, 0.8341, 0.2852], ["O", "6c", 0.4856, 0.5144, 0.5469], ["H", "2a", 0, 0, 0.4516]], "relaxed_in": "r²SCAN", "starting_structure": "a calculated one from the Materials Project"}, "values": {"band_gap_eV": 6.95, "gap_type": "direct", "valence_top_at": "Γ", "conduction_bottom_at": "Γ", "least_direct_gap_eV": 6.95, "band_gap_with_spin_orbit_eV": 6.94}, "ground_state": {"method": "r²SCAN", "program": "dft", "energy_above_hull_meV_per_atom": 6, "band_gap_eV": 5.93, "magnetic_order": "none"}, "notes_on_the_results": {"notes": ["The gap with spin–orbit coupling is HSE06's, less the 0.01 eV that the coupling takes from the gap in r²SCAN on this structure.", "The remaining notes are on the crystal's structure and ground state.", "Learned potentials relaxed some other structures of this formula and put them higher, and DFT didn't calculate them, so one may still be lower."], "on_the_method": {"known_error": "In our tests on 19 crystals other than halides to which it gave over 6 eV, HSE06 missed the measured gap, mostly an edge of absorption, by 0.65 eV on average, and was usually too narrow."}}, "run_times": {"this_property": ["HSE06 single point with band energies (28 atoms, 48 k-points, bands at 4 k-points): 23 s on 16 vCPUs (AMD EPYC).", "r²SCAN+SOC single point with band energies (28 atoms, 48 k-points, with a search for the band edges over many further k-points): 53 s on 16 vCPUs (Intel Xeon).", "Together these used 20 vCPU-minutes.", "Of these, the runs added for a study of the band edges with spin–orbit coupling (methods run: r²SCAN+SOC) used 14 vCPU-minutes.", "A calculation may also rest on runs that weren't added for it."]}}